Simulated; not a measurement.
{"step": "Co(tmeda)Cl2* → Co(CH3N(CH2)CH2CH2N(CH3)CH3)Cl2* + H*", "covered_by": "H*, 12 in the cell, or 8.1 a nm²", "abbreviations": {"tmeda": "tetramethylethylenediamine, C6H16N2"}, "face": "CoSi₂(111)", "about": "Part of a network of reactions for the thermal atomic layer deposition of CoSi2 on itself. The slab was cut from the crystal at rev-vdW-DF2's lattice (a = 5.349 Å), and is 10.7 Å thick, with its lowest 50% of atoms held and Si outermost. In rev-vdW-DF2 it had the lowest surface energy of 18 endings of 9 low-index faces that aren't polar, each in its smallest cell, at chemical potentials midway between those of the film's equilibria with its two neighbouring solids. In rev-vdW-DF2's tests of this slab with Cl, CO and an adatom, a finer k-mesh than the energies' moved an energy of adsorption by up to 0.02 eV (1.6%), a wider cell (where the site was the same) by 0.01 eV (1.2%), and more held layers by 0.09 eV (7.5%), where the percentages are of those energies' mean size.", "method": "Plane-wave PAW DFT in our DFT code. rev-vdW-DF2 made the structures and vibrations, from starts that learned potentials proposed, and r²SCAN+rVV10, optB88-vdW and RPBE are single points on those structures. optB88-vdW is close kin to rev-vdW-DF2, so their agreement shows little. RPBE has no dispersion, so it binds large fragments too weakly, to the slab and to each other. A star marks what is adsorbed. Energies are electronic, with no zero-point energy unless they say so. PET-MAD ran with D3 dispersion. The slab is Co48Si96, with its lowest 72 atoms held, in a cell of 1.49 nm² by 30 Å, with a dipole correction. Its k-mesh is 2×2 shifted for structures and 3×3 shifted for energies, which are extrapolated from a Gaussian smearing of 0.2 eV. Each energy had a search for lower electronic states. rev-vdW-DF2's also tested for a magnet, and the other methods have spin only where it found one. In a bond or a structure the slab's atoms are marked (s) and the layer's (l), and z is from the slab's highest atom under the layer alone. Atoms count as bonded within 1.22 times the sum of their covalent radii plus 0.1 Å, and hollows of different stacking aren't told apart. Wavenumbers are with the slab held still, so by the reduced mass the stretch of a bond to one of its atoms is too low, by up to about half where that atom is much the lighter. The layer is held still too, so the stretch of a heavy atom's bond to one of its light atoms can be several times too low. The layer's copies are spectators, and whatever the equation names is added to them. Every structure has that same count, which stay whole on the slab but are arranged anew, and its energy is taken against the layer alone, as its own search arranged it, which needn't be the lowest way. What is added can squeeze the spectators into the rest of a small cell, which can cost more than on a wide face at this coverage. Only a metal atom that is added, bare or in a complex, may bond to spectators, and not if one of its ligands is their like. Any other bond to one counts as another species, and so as another step. Whether such a layer would form, or last at a process's temperature, isn't tested here. Each reactant and product is at its lowest found, in a cell of its own with the whole layer. But Co(tmeda)Cl2* was sought by landing the free molecule, so a lower form may lie behind a barrier. A path may pass through such a form, and the values still count from the given one.", "the_layer_alone_in_rev-vdW-DF2": {"copies_by_their_bonds": {"H to 1 Co and 1 Si": 12}}, "search": "The learned potential PET-MAD began 18 scans and 40 guesses with the bonds half made, tried tops in 112 further arrangements of the spectators, and refined the lowest. A further search put DFT's top on the clean face among the spectators. Another search began from a low pose of Co(tmeda)Cl2* that DFT had relaxed, and DFT also tried pulling that apart. DFT tried only the lowest few paths, and a lower one may exist. Moves between sites, of the spectators too, are taken to be faster than the step.", "known_errors": ["Against 15 barriers of small molecules on Ru, Rh, Ir and NiAl, derived from measurements (three are those of functionals that match molecular beams, one of them RPBE), the mean absolute error was 0.41 eV (46% of the mean size) in rev-vdW-DF2, 0.50 (55%) in r²SCAN+rVV10, 0.35 (39%) in optB88-vdW and 0.16 (18%) in RPBE. On average rev-vdW-DF2 put the 7 from the gas 0.56 eV (77%) too low, the 5 splittings on the surface 0.29 eV (31%) too low and the 3 recombinations 0.28 eV (22%) too high. In rev-vdW-DF2, 29 differences between them of over 0.2 eV (0.87 on average) were 58% off, and 86% had the right sign. So rev-vdW-DF2 missed our pass mark (0.2 eV and 25%, with differences under 50% off and 85% right in sign). RPBE met it. Trends between faces are barely tested. No measured case had a halogen, a precursor or a large ligand, or was on Mo or a silicide.", "In all 26 whole reactions that were checked against tabulated enthalpies (of metal halides, carbonyls and RuO₄), all four methods put the way from the gaseous precursor to the film too far uphill, by a mean 1.6 to 1.9 eV a molecule (47% to 57% of the mean size). Their spread doesn't show this error, and how it's shared among the steps is unknown.", "That check is of clean faces. Among spectators only two values were checked, water's binding among O on Ru and CO's barrier to burning among O on Rh (with 0.44 of a layer, against the measured 0.5), and the mean absolute error was 0.18 eV (20% of the mean size) in rev-vdW-DF2, 0.33 (37%) in r²SCAN+rVV10, 0.18 (21%) in optB88-vdW and 0.27 (30%) in RPBE. These are too few for a pass.", "A lower arrangement may exist. A fragment that is no step's reactant has seldom had such a start.", "Of 161 random states and tops on covered faces, a search twice as long from another seed found one lower by over 0.1 eV for 29 (18%), by 1.12 eV at most, and only a higher one for 25. It found one for 1 of the 2 that had none.", "In 14 random cases with no spin in the narrower cells, VASP's r²SCAN+rVV10 gave the saddles' heights over their two ends within 0.008 eV of this program's on average (1.0% of their mean size), and 0.04 eV at worst."], "outcome": "The top is a saddle that was converged on DFT's forces, with a negative curvature along its mode. DFT relaxations from its two sides gave the structures before and after it. Those could stop at 0.05 eV/Å, so either may be a shelf and no true minimum.", "top_above_the_reactants_eV": {"covered": {"rev-vdW-DF2": 1.52, "r²SCAN+rVV10": 1.59, "optB88-vdW": 1.57, "RPBE": 1.33, "range": "0.26 eV, 17% of their mean size (0.07 eV without RPBE)"}}, "top_above_the_free_molecule_eV": {"covered": {"r²SCAN+rVV10": -0.58, "optB88-vdW": -1.14, "RPBE": 1.02, "signs": "differ, but only by RPBE's"}, "clean": {"rev-vdW-DF2": -1.09, "r²SCAN+rVV10": -1.1, "optB88-vdW": -1.04, "RPBE": 0.78}}, "rise_of_the_top_from_the_clean_face_eV": {"r²SCAN+rVV10": 0.51, "optB88-vdW": -0.1, "RPBE": 0.24, "signs": "differ"}, "entrance": "PET-MAD pressed the molecule through the layer onto the slab and lifted it off in several ways, and DFT relaxed only the highest point of the lowest one or two, with the height of its centre held and springs that keep its bonds from stretching far, which can raise it. A point whose layer then moved by over 0.8 Å is passed over, so the easiest way in may be lower. It lay 2.7 Å from the slab, and at -0.30 eV against the free molecule in rev-vdW-DF2. So no clear barrier over the gas was seen, but the potential may hide one further in.", "rates": {"about": "By transition-state theory, at kT/h over the highest in free energy of the top and the two sides, with no tunnelling, diffusion or count of equivalent paths. Where two fragments meet, a constant is per site, and is to be multiplied by both coverages. The adsorbate's atoms vibrate harmonically on a rigid slab, with imaginary modes and those under 50 cm⁻¹ raised to that, which understates the entropy of what is loosely bound. They leave out the layer's own vibrations and the entropy of its arrangements. The products apart have no energy here, so no rise to them is counted.", "°C": [200, 300, 400], "forward": {"rev-vdW-DF2_zero_point_change_to_the_top_eV": -0.2, "rev-vdW-DF2_prefactor_over_the_top_at_300_°C_per_s": "4.6e+13", "log10_rate_constant_per_s": {"rev-vdW-DF2": [-0.5, 2.1, 3.9], "r²SCAN+rVV10": [-1.2, 1.5, 3.4], "optB88-vdW": [-1.0, 1.6, 3.5], "RPBE": [1.5, 3.7, 5.3], "range": [2.7, 2.2, 1.9], "range_without_RPBE": [0.7, 0.6, 0.5]}}, "from_the_gas": {"about": "Of an ideal gas that is trapped at every collision, and then either leaves or takes this step, on 15 sites a nm². It assumes a free way to where the path begins, which may be a ready hole in the layer, so the real chance may be orders of magnitude lower.", "collisions_per_site_and_s_at_10_Pa": [5100.0, 4700.0, 4300.0], "log10_chance_per_collision_if_the_way_in_is_free": {"rev-vdW-DF2": [0.0, 0.0, 0.0], "r²SCAN+rVV10": [0.0, -0.2, -0.6], "optB88-vdW": [0.0, 0.0, 0.0], "RPBE": [-15.6, -13.8, -12.5], "range": [15.6, 13.8, 12.5], "range_without_RPBE": [0.0, 0.2, 0.6]}}}, "in_rev-vdW-DF2": {"apart": {"Co(tmeda)Cl2*": "Co to 1 Co and 3 Si; N to 1 Si; Cl to 1 Si (×2)", "H*": "H to 1 Co and 1 Si"}, "along_the_path": {"before": {"eV_against_the_top_on_the_structures_mesh": -1.22, "parting_C7–H8_Å": 1.11, "bonded": "Co to 1 Co and 2 Si; Cl to 1 Si (×2)"}, "top": {"eV_against_the_top_on_the_structures_mesh": 0.0, "parting_C7–H8_Å": 1.73, "bonded": "Co to 1 Co and 2 Si; H to 1 Si; Cl to 1 Si (×2)"}, "after": {"eV_against_the_top_on_the_structures_mesh": -1.14, "parting_C7–H8_Å": 3.01, "bonded": "Co to 1 Co and 2 Si; C to 1 Si; H to 1 Co and 1 Si; Cl to 1 Si (×2)"}}, "at_the_top": {"bonds_to_the_slab_Å": {"Co1–Si(s)": [2.31, 2.63], "Co1–Co(s)": [2.43], "H8–Si(s)": [1.65], "Cl26–Si(s)": [2.29], "Cl27–Si(s)": [2.26]}, "own_bonds_Å": {"C2–N6": 1.46, "N6–C7": 1.36, "N6–C11": 1.47, "C11–C14": 1.52, "Co1–N17": 2.13, "C14–N17": 1.48, "N17–C18": 1.48, "N17–C22": 1.49, "Co1–Cl26": 2.42, "Co1–Cl27": 2.46}, "bader_charge_e": -0.94, "bader_charges_e": {"Co1": 0.45, "C2": 0.33, "N6": -1.06, "C7": 0.39, "C11": 0.33, "C14": 0.31, "N17": -0.93, "C18": 0.3, "C22": 0.28, "Cl26": -0.68, "Cl27": -0.69}, "work_function_eV": {"the_layer_alone": 4.3, "with_it": 3.47}, "moment_of_the_cell_μB": 1.79, "wavenumbers_cm-1": "972i 49 54 65 75 90 98 111 119 142 145 149 156 158 168 194 208 213 223 229 247 280 300 320 333 376 455 461 499 516 572 773 818 836 866 910 972 1000 1013 1043 1064 1080 1089 1098 1149 1160 1222 1232 1250 1297 1302 1348 1383 1392 1406 1413 1422 1426 1430 1436 1442 1447 1449 1460 1482 1525 2859 2882 2891 2893 2898 2974 2986 2990 2996 3022 3032 3040 3051 3060 3140", "to_the_nearest_spectators_Å": ["H24–H(l) 2.43", "H10–H(l) 2.48", "H9–H(l) 2.65"], "structure_Å": "Co1 0.00 0.00 1.72; C2 -3.50 -4.12 3.50; H3 -2.88 -4.38 4.37; H4 -4.51 -4.52 3.64; H5 -3.05 -4.59 2.60; N6 -3.56 -2.67 3.38; C7 -4.59 -2.15 2.65; H8 -3.85 -2.20 1.08; H9 -5.50 -2.74 2.63; H10 -4.73 -1.07 2.66; C11 -2.26 -2.00 3.41; H12 -1.69 -2.24 2.49; H13 -1.71 -2.41 4.26; C14 -2.41 -0.49 3.53; H15 -2.95 -0.24 4.47; H16 -2.98 -0.09 2.69; N17 -1.12 0.25 3.52; C18 -0.31 -0.10 4.71; H19 0.01 -1.15 4.66; H20 -0.90 0.07 5.63; H21 0.59 0.53 4.73; C22 -1.45 1.70 3.58; H23 -0.53 2.28 3.58; H24 -2.05 1.97 2.70; H25 -2.03 1.91 4.50; Cl26 1.78 1.48 2.46; Cl27 1.28 -2.01 2.36; Co(s) 0.48 -0.32 -0.64; Si(s) -1.66 -0.33 0.15; Si(s) 1.50 1.52 0.18; Si(s) -5.07 -2.22 -0.03; Si(s) 1.50 -2.19 0.13; H(l) -3.65 1.55 0.93; H(l) -5.80 0.29 0.89; H(l) -5.84 -4.74 0.92"}}, "doubts": ["Some of these results are doubtful; see the notes after them."], "notes_on_the_results": {"doubts": ["In rev-vdW-DF2 3 of 5 starts of Co(tmeda)Cl2* didn't stay as they were. The lowest of those became Co(tmeda)Cl* + Cl*, 0.30 eV below the given state, which may be short-lived.", "On PET-MAD 15 of 56 starts of Co(tmeda)Cl2* broke up, so it may split where it reaches the slab, as most of those starts put it in a ready hole in the layer. Its state is only the lowest that stayed whole."]}, "run_times": ["a search for a fragment's layers with the learned potential PET-MAD (179 atoms): 4,039 s on 16 vCPUs (Intel Xeon).", "anneals by molecular dynamics, and relaxations with a learned potential, and not DFT (156 atoms): 36 s on one shared H100.", "relaxations with a learned potential, and not DFT (156 atoms): 1 s on one shared H100.", "rev-vdW-DF2 relaxation of a slab in our DFT code, 4 runs (156 atoms): 91 to 229 s each on 16 vCPUs (AMD EPYC, Intel Xeon).", "rev-vdW-DF2 single point on a slab in our DFT code, with a search for lower electronic states, 3 runs (156 atoms): 85 to 749 s each on 16 vCPUs (AMD EPYC, Intel Xeon).", "a search for a fragment's poses with the learned potential PET-MAD (171 atoms): 2,163 s on 16 vCPUs (Intel Xeon).", "a search for a step's saddles with the learned potential PET-MAD, 4 runs (171 to 183 atoms): 1,288 to 4,340 s each on 16 vCPUs (AMD EPYC, Intel Xeon).", "a search for a fragment's poses among spectators with the learned potential PET-MAD (183 atoms): 2,537 s on 16 vCPUs (Intel Xeon).", "rev-vdW-DF2 search for a saddle and its ends in our DFT code, with the learned potential PET-MAD choosing the steps, 4 runs (183 atoms): 4,541 to 26,185 s each on 16 vCPUs (AMD EPYC, Intel Xeon).", "r²SCAN+rVV10 single point on a slab in our DFT code, with a search for lower electronic states (156 atoms): 879 s on 16 vCPUs (Intel Xeon).", "optB88-vdW single point on a slab in our DFT code, with a search for lower electronic states (156 atoms): 81 s on 16 vCPUs (AMD EPYC).", "RPBE single point on a slab in our DFT code, with a search for lower electronic states (156 atoms): 118 s on 16 vCPUs (Intel Xeon).", "rev-vdW-DF2 relaxation of a held top in our DFT code, with the learned potential PET-MAD choosing the steps (183 atoms): 387 s on 16 vCPUs (AMD EPYC).", "rev-vdW-DF2 single point on a slab in our DFT code, with a search for lower electronic states (183 atoms): 402 s on 32 vCPUs (AMD EPYC).", "r²SCAN+rVV10 single point on a slab in our DFT code, with a search for lower electronic states (183 atoms): 1,141 s on 32 vCPUs (Intel Xeon).", "optB88-vdW single point on a slab in our DFT code, with a search for lower electronic states (183 atoms): 396 s on 32 vCPUs (AMD EPYC).", "RPBE single point on a slab in our DFT code, with a search for lower electronic states (183 atoms): 311 s on 32 vCPUs (AMD EPYC).", "rev-vdW-DF2 force constants of an adsorbate by finite differences in our DFT code, 5 runs (183 atoms): 3,481 to 4,734 s each on 16 vCPUs (AMD EPYC 9755)."]}